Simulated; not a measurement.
{"material": "amorphous SiO₂/largely crystalline HfO₂ with an oxide layer of 50% Dy and 50% Lu", "family": "dipole layers between amorphous silica and largely crystalline hafnia", "design": {"dopant": "Lu", "codopant": "Dy", "share": 50}, "added_cations_1e14_per_cm2": {"Dy": 3.63, "Lu": 3.63}, "method": "Learned potentials made this structure. NEP89 quenched the two films, and PET-MAD relaxed them, and then, with every mass set to 25 u, melted the middle of the stack at 5000 K, held it at 3200 K for 4.5 ps, cooled it to 1400 K in 9 ps and then to 100 K, and relaxed it. r²SCAN in our DFT code at 500 eV (PAW, Γ point, dipole correction) then relaxed it for up to 12 steps, towards 0.12 eV/Å. Atoms tagged 0 stayed where the potentials put them, and those tagged 2 moved as one body. The undoped stacks' and crystalline oxides' values were calculated beforehand in our DFT code, with the same PAW files. A threshold shift is the vacuum step of a blank, which is the same stack with a layer of HfO₂, less this stack's. The learned potential is poor for open 4f shells, so it melted Y in place of Dy, and only the DFT relaxation tells the two apart. There Dy is trivalent, with its 4f electrons held in the core, so their levels are left out of the gap.", "check_against_measurements": "This method missed its check: for six elements, differences between mean shifts were 0.32 V off, where 0.25 was allowed and predicting no change gives 0.44. That supports a large change's direction, and not its size. The other quantities are unchecked. Measured with Dy alone, in other stacks: about −0.25 V from a 1 nm cap, of which an unknown share reached the interface (Van Elshocht et al., Journal of Vacuum Science and Technology B 27, 209, 2009). No measured shift was compared for Lu.", "limits": "There is no silicon channel, gate metal or fixed charge, and the layer was put at the interface by hand. The potentials have no explicit long-range electrostatics. PET-MAD's energies favour large dipoles more than r²SCAN's do, so it probably exaggerates differences between layers. The slab's free faces can set its gap. The melt's height is fixed by an assumed volume for each oxide, which the added thickness mostly repeats.", "note": "This is one small glass. Its step scatters from glass to glass by 0.6 to 1.2 V, depending on the layer, so only the mean of many is a prediction. A state's shares are as our DFT code divides it among the atoms, and another division would give other shares.", "caution": "Some of these results are doubtful; see the notes after them.", "zero_of_the_shifts": "The blank only adds HfO₂ to HfO₂, which should shift nothing, yet its vacuum step lies 0.26 ± 0.05 V from that of the stack with no layer, for an unknown cause. So the zero of these shifts is unsure by about that much, and those from the blank were mostly more negative than the measured ones.", "threshold_shift_of_all_cells_V": {"mean": -0.386, "standard_error": 0.072, "cells": 128, "mean_from_the_stack_with_no_layer": -0.121}, "r2SCAN": {"vacuum_step_hafnia_less_silica_eV": -0.723, "slab_gap_eV": 4.2, "highest_filled_state_shares": {"O": 0.94, "Si": 0.0, "Hf": 0.06, "Dy": 0.0, "Lu": 0.0}, "lowest_empty_state_shares": {"O": 0.58, "Si": 0.07, "Hf": 0.18, "Dy": 0.13, "Lu": 0.04}, "threshold_shift_V": -1.106, "largest_force_left_eV_per_angstrom": 0.194, "dopants": {"Dy": {"effective_coordination_number": 5.95, "oxygen_bond_angstrom": 2.324, "share_of_its_oxygens_on_Si": 0.48, "share_of_its_oxygens_on_Hf": 0.57}, "Lu": {"effective_coordination_number": 4.72, "oxygen_bond_angstrom": 2.151, "share_of_its_oxygens_on_Si": 0.41, "share_of_its_oxygens_on_Hf": 0.53}}, "Si_O_Si_bridges": 40, "oxygens_on_one_Si": 16, "O_O_bonds": 0}, "structure_from_the_learned_potentials": {"cell_angstrom": [10.5, 10.5, 29.0], "elements": "O O Si O O Si O O O O Si Si O Si O O Si Si Si O Si O O O Si Si O O O O Si Si O O O O Si O O O O O Si O Si Si O Si O O O O Si O O O O O O O O Si O Si Si Si O O Si O O O O O Hf O O O O O O Hf Hf Hf Hf O Hf Hf O O O O O O O Hf O Hf O O O O O O Hf O Hf Hf O O Hf O Hf O O O O O Hf Hf Hf O O Hf O O O Hf O O O Hf Hf O O Hf O O O O Hf Hf O O O O O O Dy O Dy O O Dy O O Lu O O Lu Lu Lu Dy O", "tags": "10011100110111100111001010010100011010000001010000110001011001111111010121122121211112211111222221211221122211222122111111112222111221221211222211111111111111111111", "positions_angstrom": [[9.142, 1.032, 11.139], [4.109, 6.675, 7.322], [1.584, 4.051, 7.845], [8.654, 9.16, 12.129], [7.567, 5.703, 10.661], [1.065, 4.417, 10.833], [2.352, 7.379, 5.568], [8.678, 5.124, 7.462], [4.146, 1.907, 10.113], [8.826, 3.192, 9.512], [1.629, 8.667, 6.289], [8.762, 5.227, 11.628], [6.57, 9.63, 17.018], [1.462, 9.156, 9.469], [3.744, 2.151, 16.054], [1.655, 8.47, 7.915], [7.398, 9.168, 8.378], [6.347, 0.0, 15.692], [9.142, 9.915, 10.798], [6.096, 1.44, 12.051], [3.836, 0.393, 6.147], [2.869, 3.189, 7.377], [4.973, 6.309, 11.032], [0.127, 3.354, 7.681], [2.994, 3.992, 13.107], [7.943, 5.652, 6.098], [7.91, 9.407, 5.278], [1.907, 8.364, 10.867], [6.96, 10.434, 7.458], [2.358, 0.0, 9.562], [5.672, 6.67, 7.742], [6.789, 10.482, 5.837], [5.194, 10.15, 5.597], [10.394, 9.527, 9.84], [10.404, 7.192, 14.569], [5.534, 3.272, 6.503], [2.334, 8.973, 12.375], [0.074, 8.82, 5.801], [6.182, 8.06, 8.437], [6.534, 6.389, 6.41], [7.602, 4.289, 5.226], [2.514, 9.981, 5.895], [3.943, 3.288, 6.147], [1.425, 10.087, 13.066], [9.007, 8.393, 6.004], [3.615, 0.54, 16.194], [3.984, 0.674, 7.752], [2.973, 6.073, 6.316], [8.116, 2.613, 7.128], [3.692, 1.853, 5.393], [0.502, 2.893, 11.074], [1.781, 4.449, 9.408], [9.042, 3.619, 7.976], [3.614, 4.779, 5.493], [7.008, 1.477, 5.193], [5.788, 3.797, 10.844], [8.846, 6.849, 5.451], [2.184, 4.822, 11.938], [8.699, 6.018, 12.998], [8.65, 8.45, 7.602], [5.913, 5.393, 8.71], [3.912, 0.486, 9.342], [8.632, 3.578, 11.968], [9.415, 2.599, 10.899], [5.019, 2.469, 11.351], [6.028, 5.3, 10.321], [6.61, 1.612, 15.897], [3.966, 2.862, 12.515], [7.038, 2.917, 5.962], [7.774, 9.664, 9.876], [1.665, 5.462, 7.067], [5.025, 10.022, 9.951], [0.451, 5.926, 23.801], [7.209, 10.128, 14.336], [7.961, 4.025, 19.63], [8.091, 7.668, 21.792], [5.371, 0.672, 21.987], [5.879, 7.25, 13.659], [8.136, 2.416, 23.747], [7.914, 6.365, 15.543], [0.446, 2.427, 23.806], [1.242, 8.374, 15.318], [7.986, 7.802, 19.728], [4.208, 6.931, 12.735], [10.354, 5.966, 17.991], [0.444, 9.429, 23.807], [6.844, 4.167, 23.374], [4.828, 5.958, 18.285], [0.545, 5.099, 16.315], [4.142, 7.681, 17.546], [9.519, 2.364, 14.351], [9.149, 7.69, 18.088], [8.091, 4.165, 21.789], [8.136, 9.413, 23.753], [5.37, 4.172, 21.984], [1.593, 7.678, 23.378], [0.121, 0.674, 21.99], [8.004, 0.645, 19.682], [2.841, 7.684, 21.791], [4.058, 9.625, 20.096], [7.222, 4.003, 14.364], [8.091, 0.664, 21.794], [5.37, 7.675, 21.986], [4.052, 2.414, 20.077], [2.868, 0.739, 19.66], [0.119, 7.677, 21.991], [4.255, 2.423, 22.273], [6.842, 7.668, 23.377], [9.368, 9.398, 20.051], [9.22, 2.383, 20.176], [1.591, 0.677, 23.381], [8.14, 5.912, 23.747], [9.507, 2.422, 22.276], [9.137, 0.586, 17.996], [5.694, 2.42, 23.801], [2.887, 9.429, 23.752], [1.269, 10.422, 18.74], [9.226, 4.162, 18.05], [2.654, 4.152, 19.769], [5.191, 9.081, 18.467], [6.255, 5.576, 14.883], [3.503, 4.23, 17.945], [1.167, 5.366, 19.236], [10.307, 9.418, 17.928], [2.842, 4.175, 21.788], [2.892, 5.927, 23.742], [2.889, 2.43, 23.75], [9.509, 5.921, 22.275], [10.236, 9.684, 15.692], [1.008, 7.787, 17.188], [4.027, 5.717, 20.109], [9.505, 9.424, 22.279], [6.84, 0.667, 23.378], [4.035, 0.377, 17.815], [5.698, 5.921, 23.798], [4.259, 5.924, 22.27], [6.242, 7.283, 18.939], [0.121, 4.172, 21.99], [8.894, 5.913, 20.033], [6.791, 9.571, 19.742], [1.596, 4.175, 23.376], [4.254, 9.424, 22.277], [5.694, 9.42, 23.805], [2.842, 0.681, 21.795], [1.589, 2.447, 19.49], [4.767, 10.32, 15.295], [2.268, 10.293, 15.734], [10.243, 5.376, 10.922], [5.404, 2.828, 17.59], [5.281, 5.006, 16.433], [6.059, 9.772, 11.739], [1.927, 3.329, 14.1], [3.969, 5.163, 13.78], [8.537, 8.108, 14.18], [2.385, 7.7, 13.479], [0.977, 2.217, 16.474], [10.42, 2.29, 18.264], [6.309, 4.587, 18.76], [6.906, 2.153, 19.047], [0.723, 1.156, 14.658], [2.284, 3.773, 16.184], [7.539, 1.987, 13.937], [9.442, 4.827, 14.776], [4.014, 9.02, 12.27]]}, "structure_after_r2SCAN": {"cell_angstrom": [10.5, 10.5, 29.0], "elements": "O O Si O O Si O O O O Si Si O Si O O Si Si Si O Si O O O Si Si O O O O Si Si O O O O Si O O O O O Si O Si Si O Si O O O O Si O O O O O O O O Si O Si Si Si O O Si O O O O O Hf O O O O O O Hf Hf Hf Hf O Hf Hf O O O O O O O Hf O Hf O O O O O O Hf O Hf Hf O O Hf O Hf O O O O O Hf Hf Hf O O Hf O O O Hf O O O Hf Hf O O Hf O O O O Hf Hf O O O O O O Dy O Dy O O Dy O O Lu O O Lu Lu Lu Dy O", "tags": "10011100110111100111001010010100011010000001010000110001011001111111010121122121211112211111222221211221122211222122111111112222111221221211222211111111111111111111", "positions_angstrom": [[9.272, 0.972, 11.059], [4.109, 6.675, 7.322], [1.584, 4.051, 7.845], [8.724, 9.103, 12.145], [7.777, 5.527, 10.345], [1.197, 4.423, 10.823], [2.352, 7.379, 5.568], [8.678, 5.124, 7.462], [4.161, 1.893, 10.075], [8.897, 3.129, 9.506], [1.629, 8.667, 6.289], [8.852, 5.184, 11.48], [6.235, 8.953, 16.67], [1.496, 9.093, 9.466], [3.363, 1.516, 15.847], [1.655, 8.47, 7.915], [7.398, 9.168, 8.378], [6.004, -0.549, 15.434], [9.205, 9.843, 10.804], [6.105, 1.308, 11.936], [3.836, 0.393, 6.147], [2.869, 3.189, 7.377], [5.336, 6.347, 11.149], [0.127, 3.354, 7.681], [3.097, 3.958, 13.047], [7.943, 5.652, 6.098], [7.91, 9.407, 5.278], [2.008, 8.197, 10.752], [6.96, 10.434, 7.458], [2.348, -0.03, 9.571], [5.672, 6.67, 7.742], [6.789, 10.482, 5.837], [5.194, 10.15, 5.597], [10.427, 9.408, 9.84], [10.339, 6.542, 14.265], [5.534, 3.272, 6.503], [2.369, 8.745, 12.292], [0.074, 8.82, 5.801], [6.182, 8.06, 8.437], [6.534, 6.389, 6.41], [7.602, 4.289, 5.226], [2.514, 9.981, 5.895], [3.943, 3.288, 6.147], [1.384, 9.876, 12.82], [9.007, 8.393, 6.004], [3.274, -0.089, 15.947], [3.984, 0.674, 7.752], [2.973, 6.073, 6.316], [8.116, 2.613, 7.128], [3.692, 1.853, 5.393], [0.64, 2.888, 11.015], [1.824, 4.494, 9.369], [9.042, 3.619, 7.976], [3.614, 4.779, 5.493], [7.008, 1.477, 5.193], [5.849, 3.758, 10.832], [8.846, 6.849, 5.451], [2.43, 4.802, 11.806], [8.402, 5.906, 12.805], [8.65, 8.45, 7.602], [5.913, 5.393, 8.71], [3.894, 0.46, 9.338], [8.852, 3.569, 11.946], [9.558, 2.54, 10.87], [5.06, 2.419, 11.308], [6.173, 5.249, 10.294], [6.255, 1.044, 15.78], [4.035, 2.755, 12.517], [7.038, 2.917, 5.962], [7.806, 9.621, 9.882], [1.665, 5.462, 7.067], [4.999, 9.974, 9.914], [0.097, 5.179, 23.536], [6.904, 9.739, 14.065], [7.594, 3.271, 19.406], [7.737, 6.92, 21.527], [5.017, -0.075, 21.722], [5.959, 7.03, 13.908], [7.782, 1.669, 23.482], [7.94, 5.771, 15.469], [0.092, 1.679, 23.541], [1.078, 7.655, 15.2], [7.617, 7.062, 19.477], [4.388, 6.853, 12.813], [9.881, 5.204, 17.738], [0.09, 8.682, 23.542], [6.489, 3.42, 23.109], [4.482, 5.26, 18.064], [0.133, 4.39, 16.105], [3.818, 6.974, 17.216], [9.276, 1.823, 14.094], [8.773, 6.978, 17.854], [7.737, 3.418, 21.524], [7.782, 8.665, 23.488], [5.016, 3.425, 21.719], [1.239, 6.93, 23.113], [-0.233, -0.073, 21.725], [7.688, -0.08, 19.416], [2.487, 6.936, 21.526], [3.748, 8.885, 19.802], [7.052, 3.638, 14.084], [7.737, -0.083, 21.529], [5.016, 6.928, 21.721], [3.732, 1.706, 19.778], [2.567, 0.015, 19.402], [-0.235, 6.93, 21.726], [3.901, 1.676, 22.008], [6.488, 6.92, 23.112], [9.046, 8.653, 19.8], [8.908, 1.629, 19.912], [1.237, -0.07, 23.116], [7.786, 5.164, 23.482], [9.152, 1.674, 22.01], [8.838, -0.178, 17.724], [5.34, 1.673, 23.536], [2.533, 8.681, 23.486], [0.974, 9.658, 18.565], [8.805, 3.397, 17.795], [2.275, 3.455, 19.505], [4.867, 8.383, 18.152], [6.166, 5.137, 14.884], [3.16, 3.602, 17.679], [0.745, 4.574, 18.941], [10.002, 8.655, 17.819], [2.488, 3.428, 21.523], [2.538, 5.18, 23.477], [2.535, 1.683, 23.485], [9.154, 5.174, 22.01], [9.936, 8.92, 15.409], [0.673, 7.064, 17.027], [3.626, 5.024, 19.862], [9.15, 8.677, 22.014], [6.486, -0.08, 23.113], [3.732, -0.302, 17.551], [5.344, 5.174, 23.533], [3.905, 5.177, 22.004], [5.904, 6.587, 18.628], [-0.234, 3.425, 21.725], [8.537, 5.172, 19.76], [6.47, 8.854, 19.428], [1.242, 3.427, 23.111], [3.9, 8.677, 22.012], [5.339, 8.673, 23.54], [2.488, -0.066, 21.53], [1.287, 1.725, 19.123], [4.435, 9.762, 15.008], [1.934, 9.617, 15.555], [10.401, 5.411, 10.997], [5.014, 2.153, 17.463], [5.215, 4.296, 16.334], [6.104, 9.632, 11.644], [1.898, 3.483, 13.964], [4.152, 5.04, 13.723], [8.384, 7.666, 14.134], [2.412, 7.468, 13.393], [0.604, 1.492, 16.159], [10.058, 1.581, 17.964], [5.88, 3.858, 18.73], [6.585, 1.415, 18.808], [0.222, 0.298, 14.474], [1.881, 3.106, 15.996], [7.266, 1.586, 13.905], [9.304, 4.35, 14.363], [4.057, 8.851, 12.244]]}, "notes_on_the_results": {"known_limit": "Where our DFT code holds a lanthanide's 4f shell in the core, it uses pslibrary's PAW files with an added f projector. That projector was set by agreement with VASP, so a repeat in VASP isn't wholly independent. "}, "run_times": ["melt and quench of 2 cells with the learned potential PET-MAD, 64 runs (164 atoms): 3,044 to 5,144 s each on 4 vCPUs (AMD EPYC).", "r²SCAN relaxation in our DFT code, 128 runs (164 atoms): 127 to 1,263 s each on 16 vCPUs (AMD EPYC, Intel Xeon).", "HSE06 single point in our DFT code, 4 runs (164 atoms): 567 to 900 s each on 16 vCPUs (AMD EPYC)."]}